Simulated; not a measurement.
{"formula": "SrRhIrGa2", "space_group": "I-4m2", "property": "surface energy and work function", "of": {"face": "(1 0 1)", "terminations": ["Ga, with Ir at 0.45 Å beneath it as cut", "Ga, with Rh at 0.45 Å beneath it as cut"]}, "method": {"name": "r²SCAN on a slab", "program": "dft", "known_error": "In our r²SCAN tests, work functions were 0.2 eV too low on average and up to 0.7 (37 faces of 16 crystals), and five elements' mean surface energies within 21% of measurement; compounds' are untested."}, "notes": ["The surface stress is rough: in our test on one face of a metal, it went from 0.8 to 1.9 N/m with the mesh and the thickness.", "The cut breaks 16.7 Sr–Ga (3.37 Å), 8.3 Rh–Ir (3.08 Å), 4.2 Ga–Ga (2.76 Å), 4.2 Ir–Ga (2.46 Å), 4.2 Rh–Ga (2.46 Å), 4.2 Sr–Ir (3.34 Å) and 4.2 Sr–Rh (3.34 Å) bonds per nm², for the two new faces together.", "The slab's two sides differ, so its energy and stress are their means, and any pair of numbers is in the order of the terminations.", "The slab is bare and stoichiometric. A learned potential (PET-OMat) chose its cut and starting positions, from which r²SCAN relaxed it, with its middle held. A reconstruction may have been missed, and no other thickness was tried.", "The values leave out spin–orbit coupling."], "structure": {"cell": {"a": 4.354, "c": 10.125}, "sites": [["Sr", "2a", 0, 0, 0], ["Rh", "2c", 0, 0.5, 0.25], ["Ir", "2d", 0, 0.5, 0.75], ["Ga", "4e", 0, 0, 0.3636]], "relaxed_in": "r²SCAN", "starting_structure": "a calculated one from the Alexandria database", "slab": {"atoms": 20, "thickness_A": 16.0, "surface_cell": {"a": 4.35, "b": 5.93, "gamma": 111.6}}}, "values": {"mean_surface_energy_J_per_m2": 1.47, "work_function_eV": [4.51, 4.39], "mean_tensile_surface_stress_averaged_over_directions_N_per_m": 0.1, "outer_atoms_move_out_from_slab_middle_A": [{"Ga": 0.17}, {"Ga": 0.06}]}, "ground_state": {"method": "r²SCAN", "program": "dft", "energy_above_hull_meV_per_atom": 13, "magnetic_order": "none"}, "run_times": {"this_property": ["The learned potential PET-OMat, first guess at the structure, which DFT may not use (5 atoms): 9 s on 4 vCPUs (Intel Xeon).", "The learned potential PET-OMat, screening and relaxations of candidate slabs, 3 runs (at most 112 atoms): from 30 s (1 face) to 3.2 min (12 faces) on 16 vCPUs (AMD EPYC), summing to 4.4 min.", "r²SCAN relaxation in a fixed cell, 4 runs (cell with vacuum): from 38 s (15 atoms, 81 k-points, 5 steps) to 2.6 min (30 atoms, 45 k-points, 6 steps) on 16 vCPUs (Intel Xeon), summing to 5.7 min.", "r²SCAN single point, 5 runs: from 24 s (15 atoms, 169 k-points, cell with vacuum) to 3.9 min (30 atoms, 91 k-points, cell with vacuum) on 16 vCPUs, summing to 7.6 min.", "r²SCAN single point, 3 runs (5 atoms): from 25 s (13×13×13 k-mesh) to 2.3 min (2,275 k-points) on 4 vCPUs (Intel Xeon), summing to 4.1 min.", "Together these used 5.0 vCPU-hours.", "These runs were for 4 cuts of its faces together."]}}